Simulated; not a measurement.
{"reaction": "SnCl3(NMe2) → SnCl3 + NMe2", "what": "Loss of NMe2 from trichloro(dimethylamido)tin as a radical, in the gas", "ligands": {"NMe2": "dimethylamido"}, "about": "Each species is calculated as one uncharged molecule in vacuum, in its lowest form found, whatever its form in a real solid, liquid or vapour. Molecules are chosen to fill series, and some have never been made.", "series": ["Loss of NMe2 from MCl3(NMe2) as a radical, in the gas", "Loss of X from SnCl3X as a radical, in the gas", "Loss of NMe2 from Sn(NMe2)Z3 as a radical, in the gas", "Loss of NMe2 from Sn(NMe2)ₙCl₄₋ₙ as a radical, in the gas"], "method": {"program": "The DFT code, in Gaussian basis sets, with all electrons and scalar relativity (X2C).", "structures": "Shapes, conformers and spins were searched with the learned potential OrbMol-v2. The lowest few of each spin were then relaxed in PBE0-D3(BJ), which also gave the harmonic vibrations. That used x2c-TZVPPall on C and H, and the energies' basis on other atoms.", "energies": "Single points on those structures, each with a search for lower electronic states, in x2c-TZVPPall (quadruple zeta from K on) with added diffuse functions, and with no counterpoise correction. Open shells are unrestricted, and so is a singlet where that lowers it. Each species has the spin that is lowest in ωB97M-V, which is the main method. ωB97M(2) is a double hybrid.", "CCSD(T)": "On restricted Hartree–Fock orbitals, in x2c-TZVPPall, plus MP2's change on going to x2c-QZVPPall with added diffuse functions. Hf to Hg instead have cc-pwCVTZ-PP and cc-pwCVQZ-PP, with core potentials. The valence is correlated, with any shells just under it, and the rest is frozen. It isn't extrapolated to a complete basis.", "thermal_terms": "An ideal gas at 1 bar, of rigid rotors with PBE0-D3(BJ)'s unscaled harmonic vibrations. The entropy of modes under about 100 cm⁻¹ is damped by Grimme's formula. Only one conformer counts, so entropies and free energies of floppy molecules are rough. All the methods share these terms, and the spin–orbit shift.", "charges_and_bond_orders": "Intrinsic charges and spin populations come from the DFT code's own form of intrinsic atomic orbitals, and bond orders are Wiberg–Mayer indices in similar orbitals.", "spin_orbit_coupling": "Its shift is that of self-consistent two-component PBE0, in a triple-zeta basis with spin–orbit core potentials on heavy atoms. A light degenerate radical has its first-order lowering instead, and a free F, Cl or Br atom has its hydride's shift plus that lowering (an atom's from the DFT code's built-in PBE atom)."}, "check_against_measurements": "This reaction counts as unchecked, as the check had too few cases like it. On 36 measured main-group bond enthalpies (nearly all to H, halogens or alkyls, and none of them to Ga or In), ωB97M-V is off by a mean of 10 kJ/mol (3.1%), and passes the marks that were set beforehand.", "check_of_the_search": "Of 139 random reactions that were searched again, with 2.5 times the effort and other random starts, 0 of 263 species and 2 of 32 saddles came out over 4 kJ/mol lower. The largest fall in a barrier was 41 kJ/mol (13%). The reaction enthalpies moved by a mean of 0.1 kJ/mol (0.04%). That leaves out 1 whose repeat hadn't ended.", "products_less_reactants": {"enthalpy_at_298_K_kJ_per_mol": {"ωB97M-V": 243.0, "PBE0-D3(BJ)": 228.3, "r²SCAN-D4": 213.9, "ωB97M(2)": 256.8, "CCSD(T)": 256.0}, "agreement": "The 5 values agree on its sign. They span 43 kJ/mol, or 18% of ωB97M-V's.", "its_parts_kJ_per_mol": {"ωB97M-V electronic energy": 254.9, "spin–orbit shift": -0.1, "PBE0-D3(BJ) zero-point energy": -13.4, "heating to 298 K": 1.7}, "PBE0-D3(BJ)_entropy_at_298_K_J_per_mol_K": 185, "ωB97M-V_Gibbs_energy_at_1_bar_kJ_per_mol": {"298 K": 188, "500 K": 149, "700 K": 112}, "D3(BJ)_dispersion's_part_of_PBE0's_value_kJ_per_mol": 15.0}, "the_broken_bond_in_PBE0-D3(BJ)": {"ligand": "NMe2", "distances_Å": {"Sn–N": 1.996}, "bond_order": 0.83, "relaxed_force_constant_N_per_m": 269, "ligand's_intrinsic_charge_e": -0.28, "ligand's_Bader_charge_e": -0.42, "electronic_energy_to_part_the_unrelaxed_fragments_kJ_per_mol": 244, "their_relaxation_afterwards_kJ_per_mol": {"the rest": -2, "the ligand": -3}}, "ceilings_on_the_rate": {"method": "A rough ceiling, as no path was searched: the equilibrium constant, times the rate at which the two products would rejoin if every collision of hard spheres 5 Å across did so, and at most kT/h. A barrier to rejoining, a change of spin or the need to line up makes the real rate lower, perhaps by powers of ten. It's the forward rate alone, in the high-pressure limit, so a small molecule at a reactor's pressure can be far slower, and a surface far faster. The rates aren't checked against measurements, and an error of 10 kJ/mol changes one 8-fold at 300 °C. The methods share their entropies, whose error can be tenfold too, and isn't in the spread.", "200 °C": {"log10_of_the_rate_per_s": {"ωB97M-V": -7.3, "PBE0-D3(BJ)": -5.6, "r²SCAN-D4": -4.0, "ωB97M(2)": -8.8, "CCSD(T)": -8.7}, "spread_across_methods_in_powers_of_ten": 4.7, "in_ωB97M-V": {"set_by": "the products' parting", "ΔH_kJ_per_mol": 241, "log10_of_the_prefactor_of_exp(−ΔH/RT)_per_s": 19.4}}, "300 °C": {"log10_of_the_rate_per_s": {"ωB97M-V": -2.6, "PBE0-D3(BJ)": -1.3, "r²SCAN-D4": 0.1, "ωB97M(2)": -3.9, "CCSD(T)": -3.8}, "spread_across_methods_in_powers_of_ten": 3.9, "in_ωB97M-V": {"set_by": "the products' parting", "ΔH_kJ_per_mol": 240, "log10_of_the_prefactor_of_exp(−ΔH/RT)_per_s": 19.3}}, "400 °C": {"log10_of_the_rate_per_s": {"ωB97M-V": 0.7, "PBE0-D3(BJ)": 1.8, "r²SCAN-D4": 2.9, "ωB97M(2)": -0.4, "CCSD(T)": -0.3}, "spread_across_methods_in_powers_of_ten": 3.3, "in_ωB97M-V": {"set_by": "the products' parting", "ΔH_kJ_per_mol": 239, "log10_of_the_prefactor_of_exp(−ΔH/RT)_per_s": 19.2}}}, "species": [{"species": "SnCl3(NMe2)", "name": "trichloro(dimethylamido)tin", "formula": "C2H6Cl3NSn", "spin": "singlet", "starts_relaxed": {"by the learned potential": 16, "by DFT, until clearly higher": 1}, "in_PBE0-D3(BJ)": {"bonds_to_the_centre": [{"ligand": "Cl", "count": 1, "distances_Å": {"Sn–Cl": 2.319}, "bond_order": 0.8, "relaxed_force_constant_N_per_m": 220, "ligand's_intrinsic_charge_e": -0.37}, {"ligand": "Cl", "count": 2, "distances_Å": {"Sn–Cl": 2.301}, "bond_order": 0.84, "relaxed_force_constant_N_per_m": 240, "ligand's_intrinsic_charge_e": -0.35}, {"ligand": "NMe2", "count": 1, "distances_Å": {"Sn–N": 1.996}, "bond_order": 0.83, "relaxed_force_constant_N_per_m": 269, "ligand's_intrinsic_charge_e": -0.28}], "angles_degrees": {"Cl–Sn–Cl": [107, 110], "Cl–Sn–N": [109, 115]}, "centre's_charge_e": {"intrinsic": 1.35, "Bader": 2.08}, "dipole_moment_D": 2.88, "highest_filled_level_eV": -7.18, "orbital_gap_eV": 4.82, "zero_point_energy_kJ_per_mol": 224.5, "entropy_at_298_K_J_per_mol_K": 442, "strongest_harmonic_infrared_bands_[cm⁻¹,km/mol]": [[383, 62], [395, 68], [976, 79], [1219, 57], [2990, 136]], "atoms_Å": "Sn 0.000 0.000 0.000; Cl 0.609 -0.899 2.049; Cl -2.284 -0.210 -0.187; Cl 0.590 2.224 0.032; C 2.280 -0.670 -1.742; N 0.852 -0.862 -1.586; C 0.417 -2.205 -1.914; H 2.548 -0.842 -2.790; H 2.881 -1.353 -1.126; H 2.560 0.356 -1.497; H -0.663 -2.301 -1.792; H 0.648 -2.405 -2.966; H 0.908 -2.981 -1.311"}}, {"species": "SnCl3", "name": "tin trichloride", "formula": "Cl3Sn", "spin": "doublet", "⟨S²⟩_in_ωB97M-V": 0.755, "starts_relaxed": {"by the learned potential": 16, "by DFT, until clearly higher": 3}, "in_PBE0-D3(BJ)": {"bonds_to_the_centre": [{"ligand": "Cl", "count": 3, "distances_Å": {"Sn–Cl": 2.331}, "bond_order": 0.89, "relaxed_force_constant_N_per_m": 207, "ligand's_intrinsic_charge_e": -0.33}], "angles_degrees": {"Cl–Sn–Cl": [108]}, "centre's_charge_e": {"intrinsic": 1.0, "Bader": 1.58}, "centre's_intrinsic_spin_population": 0.59, "dipole_moment_D": 1.97, "highest_filled_level_eV": -7.72, "orbital_gap_eV": 2.65, "zero_point_energy_kJ_per_mol": 8.3, "entropy_at_298_K_J_per_mol_K": 348, "strongest_harmonic_infrared_bands_[cm⁻¹,km/mol]": [[118, 6], [345, 10], [366, 146]], "atoms_Å": "Sn 0.000 0.000 0.000; Cl -1.473 1.237 1.317; Cl 0.089 1.012 -2.099; Cl 2.119 0.175 0.958"}}, {"species": "NMe2", "name": "dimethylaminyl radical", "formula": "C2H6N", "smiles": "C[N]C", "spin": "doublet", "⟨S²⟩_in_ωB97M-V": 0.754}], "run_times": ["search over shapes, conformers and spins, with the learned potential OrbMol-v2, 3 runs (4 to 13 atoms): 11 to 39 s each on 4 vCPUs (AMD EPYC).", "PBE0-D3(BJ) relaxations and vibrations, in the DFT code (13 atoms): 165 s on 8 vCPUs (AMD EPYC).", "single points in four functionals, with PBE0's charges and bond orders, in the DFT code (13 atoms): 85 s on 8 vCPUs (AMD EPYC).", "PBE0-D3(BJ) relaxations and vibrations, in the DFT code, 2 runs (4 to 9 atoms): 16 to 277 s each on 4 vCPUs (AMD EPYC).", "single points in four functionals, with PBE0's charges and bond orders, in the DFT code, 2 runs (4 to 9 atoms): 31 to 46 s each on 4 vCPUs (AMD EPYC).", "PBE0 single points without and with spin–orbit coupling, in the DFT code, 3 runs (4 to 13 atoms): 16 to 43 s each on 4 vCPUs (AMD EPYC).", "CCSD(T) in a triple-zeta basis, and MP2 in a quadruple-zeta one, in the DFT code (13 atoms): 132 s on 16 vCPUs (AMD EPYC).", "CCSD(T) in a triple-zeta basis, and MP2 in a quadruple-zeta one, in the DFT code, 2 runs (4 to 9 atoms): 28 to 57 s each on 8 vCPUs (AMD EPYC).", "PBE0-D3(BJ) single points of the two unrelaxed fragments, in the DFT code (4 atoms): 7 s on 4 vCPUs (AMD EPYC)."]}